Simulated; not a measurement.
{"formula": "CuAg2", "space_group": "I4/mmm", "property": "relaxed structure and formation energy", "method": {"name": "r²SCAN", "program": "dft", "known_error": "On alloys and other crystals with few anions or none in our tests, it missed measured formation enthalpies by 0.05 eV per atom and volumes by 1.5% on average. Its competing phases and elements may have used any of our builds. Put on one zero, their energies agreed within 0.13 meV per atom in nine of ten, but about one magnetic run in fifty ended in another state."}, "notes": ["A learned potential took the relaxation's first steps, and DFT finished it. No distortion of lower symmetry was looked for, except any that an order of spins or orbitals brings, so the crystal may be unstable against one.", "The hull is built from a list of measured and predicted phases of these elements, in the same method. Most of those were relaxed by a learned potential and then loosely by DFT, which in a few left the potential's cell as it was.", "In our tests the cohesive energies of 22 transition metals missed by 0.4 eV per atom on average, and a compound carries its elements' errors in proportion.", "The states at the Fermi level are averaged over about 0.1 eV.", "A label such as Cu1 counts that element's sites, in the structure's order.", "The formation energy is relative to fcc Cu and fcc Ag.", "Our list of phases has no other structure of this formula, so none was compared."], "values": {"formation_energy_eV_per_atom": 0.04, "energy_above_hull_meV_per_atom": 40, "cohesive_energy_eV_per_atom": 3.17, "band_gap_eV": 0.0, "states_at_fermi_level_per_eV_per_atom": 0.27, "unenhanced_sommerfeld_coefficient_mJ_per_K2_per_mol_of_atoms": 0.64, "density_g_per_cm3": 10.07, "volume_Å3_per_atom": 15.36, "magnetic_order": "none", "dimensions_of_bonding": 3, "is_polar": false, "nearest_neighbours_Å": {"Cu–Cu": 2.46, "Cu–Ag": 2.69, "Ag–Ag": 2.89}, "neighbours": {"Cu1": "12 Cu (8 at 2.46 and 4 at 2.89 Å)", "Cu2": "9 Cu (4 at 2.46, 1 at 2.74 and 4 at 2.89 Å) and 4 Ag at 2.69 Å", "Ag1": "4 Cu at 2.69 Å and 8 Ag (4 at 2.89 and 4 at 2.91 Å)", "Ag2": "12 Ag (4 at 2.89 and 8 at 2.90 Å) [cuboctahedron]", "Ag3": "12 Ag (4 at 2.89, 4 at 2.90 and 4 at 2.91 Å) [cuboctahedron]"}, "lowest_mixture_of_other_formulas": [{"formula": "Ag", "share_of_atoms": 0.667}, {"formula": "Cu", "share_of_atoms": 0.333}], "energy_above_that_mixture_meV_per_atom": 40}, "structure": {"cell": {"a": 2.887, "c": 33.161}, "sites": [["Cu", "2a", 0, 0, 0], ["Cu", "4e", 0, 0, 0.4586], ["Ag", "4e", 0, 0, 0.0941], ["Ag", "4e", 0, 0, 0.2189], ["Ag", "4e", 0, 0, 0.3434]], "relaxed_in": "r²SCAN", "before_relaxation": {"source": "a calculated one from the Open Quantum Materials Database", "space_group": "I4/mmm", "cell": {"a": 2.896, "c": 34.189}, "sites": [["Cu", "2a", 0, 0, 0], ["Cu", "4e", 0, 0, 0.4576], ["Ag", "4e", 0, 0, 0.0954], ["Ag", "4e", 0, 0, 0.2191], ["Ag", "4e", 0, 0, 0.3427]]}}, "notes_on_the_results": {"notes": ["The relaxed crystal is itself among the listed phases, one from OQMD.", "No lower state came from starting with parallel spins."]}, "run_times": {"relaxation_and_ground_state": ["The learned potential PET-MAD, first guess at the structure, which DFT may not use (9 atoms): 14 s on 4 vCPUs (AMD EPYC).", "r²SCAN single point, 5 runs (9 atoms): from 10 s (288 k-points, light settings) to 18 s (576 k-points) on 4 vCPUs (AMD EPYC), summing to 79 s.", "r²SCAN relaxation (9 atoms, 324 k-points, 4 steps): 27 s on 4 vCPUs (AMD EPYC).", "r²SCAN relaxation (9 atoms, 576 k-points, 6 steps): 15 s on 16 vCPUs (AMD EPYC).", "r²SCAN single point with band energies (9 atoms, 400 k-points, bands at 176 k-points): 12 s on 16 vCPUs (AMD EPYC).", "Together these used 15 vCPU-minutes."]}}